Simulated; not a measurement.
{"formula": "Ba2UO4", "space_group": "Pbam", "property": "effective masses", "method": {"name": "r²SCAN+U without spin–orbit coupling or phonons, as the bare bands' conductivity masses, averaged over each edge's carriers at 300 K", "program": "The DFT code and BoltzTraP2 26.3.1"}, "notes": ["A carrier's mass is the harmonic mean over directions.", "The distance to the next band is the least at one k-point, among the states within 0.1 eV of the edge.", "The moments are held in their order, which a real crystal may have lost at 300 K. Another order, even of nearly the same energy, can halve or double a heavy mass.", "Values are capped at 50 mₑ. A heavier mass is only rough, and the interpolation's noise can make it far too light.", "These masses can depend strongly on the U, and with the same U two codes differed by a quarter in one of our tests. Real carriers in such a crystal may hop as small polarons, which are left out.", "In reality an actinide's 5f bands are much changed by spin–orbit coupling and by correlation, which are left out, so the figures for any edge that is made of them are only a rough guide.", "The remaining notes are on the crystal's structure and ground state.", "The ground state's moments on uranium are the spins alone, without the orbital moments that spin–orbit coupling brings. The real moments on uranium, and their order, may be quite different, or they may vanish.", "In our tests on UO₂, CeO₂ and CeF₃, the gap in r²SCAN+U was about 1 to 3 eV too narrow (against the measured gaps in Chen and Kaltsoyannis, J. Phys. Chem. C 126, 11426, 2022; Lukens et al., Chemical Science, 2023; and Itoh et al., Journal of Luminescence, 2009).", "With spin–orbit coupling a gap in r²SCAN+U is usually too narrow, so it needn't be nearer the real one than the gap without.", "r²SCAN+U can choose the wrong magnetic order, or give one to a crystal that really has none."], "caution": "Some of these results are doubtful; see the notes after them.", "values": {"electron_mass_mₑ": 0.7, "electron_masses_by_direction_mₑ": {"along c": 0.43, "along b": 1.0, "along a": 1.1}, "electron_density_of_states_mass_mₑ": 0.74, "effective_density_of_conduction_states_at_300_K_per_cm3": 1.6e+19, "distance_to_the_next_conduction_band_of_its_spin_eV": 0.26, "hole_mass_mₑ": 8.9, "hole_masses_by_direction_mₑ": {"along c": 3.1, "along b": "over 50", "along a": "over 50"}, "hole_density_of_states_mass_mₑ": 9.4, "effective_density_of_valence_states_at_300_K_per_cm3": 7.2e+20, "distance_to_the_next_valence_band_of_its_spin_eV": 0.0}, "structure": {"cell": {"a": 6.465, "b": 10.878, "c": 3.713}, "sites": [["Ba", "4g", 0.0598, 0.3228, 0], ["U", "2b", 0, 0, 0.5], ["O", "4g", 0.2122, 0.0465, 0], ["O", "4h", 0.1358, 0.817, 0.5]], "relaxed_in": "r²SCAN+U (U = 1 eV on uranium)", "starting_structure": "a calculated one, made by putting other elements into a structure from the Materials Project or the Crystallography Open Database and relaxing it with the learned potential PET-OMat"}, "ground_state": {"method": "r²SCAN+U", "program": "dft", "energy_above_hull_meV_per_atom": 0, "magnetic_order": "antiferromagnetic", "kind_of_order_is_decided_in_this_method": false}, "notes_on_the_results": {"notes": ["Holes: 3.11 mₑ along c, 72 along b and over 8500 along a, with a harmonic mean of 8.95. Their density-of-states mass, with all bands and valleys, is 9.41 mₑ. At the edge's own wavevector, the next band of its spin lies 0.02 eV lower. Among the states within 0.1 eV of the edge, that vertical distance falls to zero.", "HSE06 puts a band edge in another valley, so the masses may differ from these.", "The gap of these bands, 0.87 eV, is well under HSE06's, 1.71, so their edges may be other states than the real ones, or have other shapes.", "The magnetic cell is twice as large as the crystal's primitive cell. That folds the bands, so the next band can be the same one, brought from another wavevector.", "The remaining notes are on the crystal's structure and ground state.", "The magnetic order is undecided, since the lowest states are too close to rank with confidence.", "The gap depends on the order: in r²SCAN+U and on the same k-points, another state, with a net moment of 2.0 μB per formula unit, has a gap that is 0.07 eV narrower."], "on_the_method": {"known_error": "We have no test on magnets or on bands as narrow as its holes', whose masses depend strongly on the functional and the U, and whose real carriers often hop as small polarons."}}, "run_times": {"this_property": ["r²SCAN+U single point with band energies, 6 runs (28 atoms, 84 k-points, spin-polarised): from 2.4 min (bands at 30 k-points) to 14 min (bands at 320 k-points) on 16 vCPUs (Intel Xeon), summing to 54 min.", "BoltzTraP2, band interpolation and Boltzmann transport (28 atoms, 12 bands, 293 irreducible k-points): 9 s on 4 vCPUs (AMD EPYC).", "Together these used 14 vCPU-hours."]}}